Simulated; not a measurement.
{"formula": "La2Th2S7", "space_group": "Imm2", "property": "refractive index and optical absorption", "method": {"name": "r²SCAN by independent particles, moved to HSE06's gap, without excitons, local fields, phonons or spin–orbit coupling", "program": "dft", "known_error": "In our tests on 54 crystals with direct gaps over 1.2 eV, it missed the refractive index measured below the gap by 3% on average, while Abbe numbers were about a quarter too high, and absorption near the edge was often only half the measured."}, "notes": ["r²SCAN misplaces the f levels of La, so the transitions from or to them are unreliable.", "The onsets share the error of HSE06's gap. In our tests on 150 semiconductors to which it gave 1 to 4 eV, HSE06 missed the measured gap by 0.3 eV on average, and was up to about 1 eV too narrow in ionic ones.", "Coordinates of k are in the reciprocal axes of the conventional cell."], "caution": "Some of these results are doubtful; see the notes after them.", "values": {"refractive_index_at_long_wavelengths": 2.72, "electronic_permittivity": 7.4, "refractive_index_at_589_nm": 2.95, "refractive_index_at_589_nm_by_polarisation": {"along a": 2.97, "along b": 2.93, "along c": 2.95}, "birefringence_at_long_wavelengths": 0.029, "birefringence_at_589_nm": 0.035, "abbe_number": null, "onset_of_direct_absorption_at_1_per_μm_eV": 2.56, "onset_above_band_gap_eV": 1.2, "onset_of_direct_absorption_at_10_per_μm_eV": 3.26, "direct_absorption_at_589_nm_per_μm": 0.35, "efficiency_of_an_ideal_solar_cell_0.5_μm_thick_by_direct_absorption_percent": 8.7}, "structure": {"cell": {"a": 4.135, "b": 14.468, "c": 8.814}, "sites": [["La", "2a", 0, 0, 0], ["La", "2b", 0, 0.5, 0.0387], ["Th", "4d", 0, 0.2409, 0.2544], ["S", "2a", 0, 0, 0.3179], ["S", "4d", 0, 0.1158, 0.7244], ["S", "4d", 0, 0.3121, 0.9453], ["S", "4d", 0, 0.3565, 0.5562]], "relaxed_in": "r²SCAN", "starting_structure": "a calculated one from the Alexandria database"}, "ground_state": {"method": "r²SCAN", "program": "dft", "energy_above_hull_meV_per_atom": 57, "magnetic_order": "none"}, "notes_on_the_results": {"notes": ["Every transition is moved up by 0.41 eV, which makes the least direct gap 1.67 eV, as in HSE06. The band gap in HSE06 is 1.36 eV, and without phonons nothing is absorbed between the two.", "The transition across r²SCAN's least direct gap, at the zone-boundary point k = (0, 1, 0), is forbidden or nearly so: its Kane energy 2|p|²/m is under 0.01 eV. The first transition at that point whose mean Kane energy is 1 eV or more lies 1.58 eV higher.", "Direct absorption that is under 1 per μm, but can still matter in a thick piece, begins at the least direct gap of 1.67 eV.", "Some polarisation reaches 1 per μm at 2.42 eV, and at 2.63 eV all of them do, a spread of 0.21 eV. By axis, it is first reached at 2.52 eV along a, 2.63 eV along b and 2.42 eV along c.", "Up to 9 eV, the mean ε₂, smoothed by 0.1 eV, has peaks of 11 at 4.8 eV and 9.5 at 6.9 eV.", "Light of 589 nm lies above the direct gap, so the index there is the real part of a complex one, which we haven't tested and which can change fast with the wavelength. The mean index rises by 0.2070 from 656 to 486 nm, for an Abbe number of 9.4, which doesn't count, since the crystal absorbs at or near those wavelengths.", "Sunlight (AM1.5G) offers 34.3 mA/cm² above the band gap of 1.36 eV, of which a film 500 nm thick on a mirror, with no reflection at its front, absorbs 9.1 by direct transitions. With only the radiative loss of a perfect absorber with that gap, a film's efficiency would be 8.7%. With so indirect a gap a real film also absorbs with a phonon's help, as silicon does, and could be far more efficient.", "The remaining notes are on the crystal's structure and ground state.", "At its size, the gap in r²SCAN is typically 20 to 40% too narrow, by our tests, and can be under half the real one."]}, "run_times": {"this_property": ["HSE06 single point with band energies (11 atoms, 81 k-points, bands at 4 k-points): 21 s on 16 vCPUs (AMD EPYC).", "r²SCAN single point with independent-particle optics (11 atoms, 80 k-points, 20-point k-mesh for the optics, 141 bands, k·p interpolation between the k-points): 1.8 min on 4 vCPUs (Intel Xeon).", "r²SCAN single point with independent-particle optics (11 atoms, 80 k-points, 1 k-point for the optics, 65 empty bands): 1.8 min on 4 vCPUs (Intel Xeon).", "Together these used 20 vCPU-minutes."]}}